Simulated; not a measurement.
{"formula": "ZnGaON", "space_group": "Pmc2_1", "property": "large polarons", "method": {"name": "r²SCAN, by Fröhlich's model and Feynman's solution of it, from the band masses, the Born charges and the vibrations at Γ", "program": "dft", "known_error": "In our tests on six simple semiconductors and halides, the electrons' coupling lay within 20% of the value that follows from measurements in five (listed by Devreese, arXiv:cond-mat/0004497) and was half of it in CuCl (whose measured phonon we took from memory), and holes, edges of d or f bands and compounds of Pb, Bi or Po weren't tested."}, "notes": ["Masses are in electron masses, at the polar phonons' energy from each band edge, and α is the Fröhlich coupling. The model leaves out short-range forces, which can trap a carrier whatever its α.", "The remaining notes are on the crystal's structure and ground state.", "The gap of an oxide of Zn, Cd, In or tetravalent Sn in r²SCAN is often half the real one."], "structure": {"cell": {"a": 3.203, "b": 5.593, "c": 5.199}, "sites": [["Zn", "2a", 0, 0.1532, 0], ["Ga", "2b", 0.5, 0.329, 0.4868], ["O", "2b", 0.5, 0.3481, 0.8582], ["N", "2a", 0, 0.1821, 0.3791]], "relaxed_in": "r²SCAN", "starting_structure": "a calculated one from the Open Quantum Materials Database"}, "values": {"electron_frohlich_coupling": 0.618, "electron_polaron_binding_meV": 46, "electron_polaron_mass_m_e": 0.22, "hole_frohlich_coupling": 1.82, "hole_polaron_binding_meV": 136, "hole_polaron_mass_m_e": 2.3, "mean_longitudinal_polar_phonon_meV": 73}, "ground_state": {"method": "r²SCAN", "program": "dft", "energy_above_hull_meV_per_atom": 42, "magnetic_order": "none"}, "notes_on_the_results": {"notes": ["ε∞ is 4.93 and ε₀ is 10.1, and 1/ε∞ − 1/ε₀, as a mean over directions, is 0.104. The longitudinal polar modes that screen most lie between 54 and 94 meV.", "Electrons, at Γ: the conductivity mass is 0.19, and α uses ⟨√m⟩² = 0.19. Summed over the polar modes, α is 0.62, and with a mean phonon of 73 meV the length √(ħ/2mω) is 16.7 Å. The polaron is bound by 45.6 meV, and its mass is 0.22.", "Holes, at Γ: the conductivity mass is 1.5, and α uses ⟨√m⟩² = 1.6. Summed over the polar modes, α is 1.82, and with a mean phonon of 73 meV the length √(ħ/2mω) is 5.7 Å. That is only a few atomic spacings, so the model's values are rough. The polaron is bound by 136 meV, and its mass is 2.3. With the band's anisotropy, the coupling adds to the polaron's mass, to first order, as α = 2.20 would in a round band. By direction and band, the masses run from about 0.32 to 3.2 or more, so one mass stands for them only roughly.", "Each band within 0.12 eV of an edge is calculated out to 0.4 Å⁻¹ from it, and interpolated smoothly between the calculated directions. The conductivity mass is from the carriers' mean squared speed in those bands, by Boltzmann's weights. Their kT is set to two fifths of the phonons' energy, so that a parabolic band's current would be carried at that energy.", "For the coupling and the range of masses, a band is taken as a parabola in each direction, which understates α and the polaron's mass where it flattens further out. Where it doesn't reach the phonons' energy, the parabola is fitted where it comes nearest to that, and is rough. In the coupling, a split-off band counts by its Boltzmann factor at 300 K, or is left out if it's over 0.04 eV away and flat in some direction. A polaron's mass is the conductivity mass times the factor that Feynman's whole solution gives for the ellipsoid that best fits its band.", "The remaining notes are on the crystal's structure and ground state.", "The crystal lies 42 meV per atom above another structure of this formula, one from our own calculations in space group P3m1."]}, "run_times": {"this_property": ["r²SCAN DFPT Γ-point phonons, permittivity and Born charges with their ground state (8 atoms, 160 k-points, further k-points of its own for the field's response): 31 s on 16 vCPUs (AMD EPYC).", "r²SCAN single point with band energies, 3 runs (8 atoms, 90 k-points): from 5 s (bands at 7 k-points) to 9 s (bands at 56 k-points) on 4 vCPUs (AMD EPYC), summing to 20 s.", "Together these used 9.6 vCPU-minutes."]}}